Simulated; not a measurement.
{"formula": "Na2TlSbF6", "space_group": "R3", "property": "Mössbauer parameters", "of": {"nucleus": "121Sb"}, "method": {"name": "r²SCAN", "program": "dft", "known_error": "In our tests its isomer shifts missed 16 measured ones by 0.5 mm/s on average, and its quadrupole couplings missed 83 measured ones of various elements, three of them Sb's, by 10% in the median."}, "notes": ["The parameters are for atoms at rest. Velocities are for the γ ray of 37.13 keV. The coupling is eQVzz, for the ground level's tabulated quadrupole moment Q of −543 mb (Stone, IAEA, INDC(NDS)-0833, 2021).", "The isomer shift is against InSb, from the density at the nucleus by a straight line that is fitted to the measured shifts of 16 sites. In our tests that line put InSb itself at +0.47 mm/s, and not at zero. How well it ranks similar crystals hasn't been tested.", "Spin–orbit coupling is left out, which can move the gradients at and beside Tl and Sb. In our tests it moved some heavy elements' by next to nothing, and Bi's in Bi₂Se₃ by over half.", "The remaining notes are on the crystal's structure and ground state.", "Without spin–orbit coupling, the gap in r²SCAN of a halide of Tl or Pb is typically about 10% too narrow.", "With spin–orbit coupling a gap in r²SCAN is usually too narrow, so it needn't be nearer the real one than the gap without."], "caution": "The crystal's structure or ground state is in some doubt; see the notes after the results.", "structure": {"cell": {"a": 6.194, "c": 14.801}, "sites": [["Na", "3a", 0, 0, 0], ["Na", "3a", 0, 0, 0.4799], ["Tl", "3a", 0, 0, 0.2486], ["Sb", "3a", 0, 0, 0.6993], ["F", "9b", -0.0344, 0.3495, 0.7261], ["F", "9b", 0.0564, 0.7925, 0.6039]], "relaxed_in": "r²SCAN", "starting_structure": "a calculated one from the Alexandria database"}, "values": {"sites": {"Sb": {"isomer_shift_mm_per_s": -7.2, "quadrupole_coupling_mm_per_s": 10.95, "Vzz_1e21_V_per_m2": -25.0, "asymmetry": 0, "Vzz_axis": "along c"}}}, "ground_state": {"method": "r²SCAN", "program": "dft", "energy_above_hull_meV_per_atom": 39, "magnetic_order": "none"}, "notes_on_the_results": {"notes": ["By Löwdin's projections, Sb's valence shell holds 1.75 s and 1.53 p electrons, of which the p orbital along the axis of Vzz holds 0.64 electrons, and the two across it 0.44 each on average. These counts move charge from anions to cations, so they compare only between sites with like neighbours, and to about 0.03 electron. In our tests an imbalance of under 0.2 electron followed the gradient poorly. In a few test crystals an s electron was worth about −19 mm/s of shift, and a p electron +1.", "The remaining notes are on the crystal's structure and ground state.", "The crystal's relaxation moved far from the starting structure."]}, "run_times": {"this_property": ["r²SCAN single point with electric field gradients (10 atoms, 6×6×6 k-mesh): 16 s on 4 vCPUs (Intel Xeon).", "r²SCAN single point (10 atoms, 6×6×6 k-mesh): 21 s on 4 vCPUs (Intel Xeon).", "Together these used 2.5 vCPU-minutes."]}}